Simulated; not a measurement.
{"formula": "K3NaCd2F9", "space_group": "P-3m1", "property": "magnetic ground state among collinear orders", "method": {"name": "r²SCAN", "program": "dft", "known_error": "On oxides and halides that come out as metals without a U in our tests, it told rightly whether a magnet has a net moment or is an antiferromagnet in 25 of 44, and gave moments to 32 of 38 that have no magnetic order. Its competing phases and elements may have used any of our builds. Put on one zero, their energies agreed within 0.13 meV per atom in nine of ten, but about one magnetic run in fifty ended in another state."}, "notes": ["The moments are spins alone, and a site's is that within a sphere whose radius is about 0.4 of its atom's shortest bond.", "A label such as F1 counts that element's sites, in the structure's order.", "Without a U, r²SCAN can turn an insulating oxide or halide with moments into a metal.", "r²SCAN can give a metal moments that are too large, or that the real one lacks, and can choose the wrong order."], "caution": "Some of these results are doubtful; see the notes after them.", "structure": {"cell": {"a": 6.089, "c": 7.518}, "sites": [["K", "1a", 0, 0, 0], ["K", "2d", "1/3", "2/3", 0.3594], ["Na", "1b", 0, 0, 0.5], ["Cd", "2d", "1/3", "2/3", 0.8318], ["F", "3e", 0.5, 0, 0], ["F", "6i", 0.1678, 0.8322, 0.6718]], "relaxed_in": "r²SCAN", "starting_structure": "a calculated one from the Alexandria database"}, "values": {"magnetic_order": "ferromagnetic", "kind_of_order_is_decided_in_this_method": false, "net_moment_μB_per_formula_unit": 1.0, "magnetisation_T": 0.048, "site_moments_μB": {"Cd": 0.13, "F1": 0.1, "F2": 0.08}, "spin_polarisation_at_fermi_level_percent": -100, "whole_band_gap_of_the_insulating_spin_eV": 5.39, "list_of_orders": [{"order": "parallel spins", "energy_meV_per_magnetic_atom": 0}, {"order": "no moments", "energy_meV_per_magnetic_atom": 37}]}, "ground_state": {"method": "r²SCAN", "program": "dft", "energy_above_hull_meV_per_atom": 18}, "notes_on_the_results": {"notes": ["By their coarse meshes of k-points, the list's energies can be several meV off.", "The polarisation is averaged over about 0.1 eV, and is negative since it favours the minority spin.", "The magnetic order is undecided, since a rougher run with opposed spins, which are slight within the atomic spheres, ended near or below parallel spins and wasn't followed up. The values are for the lowest of the other states. The pairs that F bridges at over 140° are Cd–F–Cd at 4.33 Å (180°).", "No state is clearly lower than this one, of those found from seven collinear starts. The list's distances and energies, per Cd, are from rougher runs with fewer k-points, on the structure relaxed from parallel spins. With the full k-points, and relaxed only where that promised a gain, the best other state lies 41 meV per Cd higher. One rougher run, whose opposed spins are slight within the atomic spheres, ended 2.2 meV per Cd above parallel spins, and isn't counted among the other states. So parallel spins may lead by less or not at all.", "The ground state's Fermi level lies about 0.2 eV below a gap of about 5.0 eV, with 1 hole between them for every 15 atoms. It is a half-metal, with its gap in the majority spin."]}}